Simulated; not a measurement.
{"formula": "InSb", "space_group": "F-43m", "property": "the optical frequencies, with the atoms that move in each", "method": {"name": "lattice dynamics at Γ, starting from the crystal as relaxed in HSE06+D3", "program": "our DFT code", "run_in": "HSE06+D3", "as_run": ["Our DFT code calculated the vibrations at Γ by perturbation theory in HSE06+D3, for the relaxed crystal."], "in_general": "The harmonic frequencies at the zone centre of the primitive cell are calculated in the ground state's own method and magnetic order, for a metal or an insulator. They leave out the longitudinal shift, anharmonicity and the rest of the zone, so they can't show that a crystal is stable. Against 15 or more crystals' measurements, r²SCAN's and HSE06's highest frequency was typically 2 or 3% off, more if soft. Our DFT code gives the force constants, or VASP the forces on displaced atoms, from which our own scripts take them. The scripts impose the crystal's symmetry and the acoustic sum rule, and find the modes."}, "notes": ["Our DFT code calculated the vibrations at Γ by perturbation theory in HSE06+D3, for the relaxed crystal."], "structure": {"cell": {"a": 6.446}, "sites": [["In", "4a", 0, 0, 0], ["Sb", "4c", 0.25, 0.25, 0.25]], "relaxed_in": "HSE06+D3", "starting_structure": "a measured one from the Crystallography Open Database"}, "values": {"lowest_optical_vibration_at_Γ_in_cm⁻¹": 188, "highest_vibration_at_Γ_without_the_longitudinal_shift_in_cm⁻¹": 188}, "notes_on_the_results": {"notes": ["Optical vibrations at Γ in cm⁻¹: 188 (×3). Its kinetic energy is 51% In and 49% Sb. In a polar crystal these are the transverse frequencies.", "Each element's frequency in cm⁻¹, if one of its atoms moved in every primitive cell, all in step, with the other atoms held, as a root mean square over sites and directions: In 135 and Sb 131. The root mean square of all the frequencies at Γ, with the three acoustic ones as zero, is 133 cm⁻¹."]}, "run_times": {"this_calculation": ["Our DFT code, HSE06+D3 DFPT Γ-point phonons with their ground state (2 atoms, 8×8×8 k-mesh): 84 s on 32 vCPUs (Intel Xeon)."]}}